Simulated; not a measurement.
{"formula": "Bi2Pd2O7", "space_group": "Fd-3m", "property": "infrared spectrum", "method": {"name": "r²SCAN, from the harmonic vibrations at Γ and the Born charges", "program": "dft", "known_error": "In our tests of r²SCAN on 200 measured infrared and Raman lines of 41 crystals, half of the frequencies were within 1.6% and nine in ten within 7%, soft ones worst, but no intensity was compared with a measurement."}, "notes": ["By symmetry, the optical modes are A1g + Eg + 4T2g, seen in Raman spectra alone; 7T1u, seen in infrared spectra alone; and 3A2u + 3Eu + 2T1g + 4T2u, seen in neither.", "Only a few kinds of bond are examined in naming a mode's motion, so it may also stretch others.", "The lines are at their harmonic, transverse frequencies, and a negative one is imaginary. Stability away from Γ wasn't calculated. Intensities are areas, averaged over directions and for a mole of the formula as it's written. A relative one has the largest as 100, and is null where symmetry forbids the line. Only the main shares of the kinetic energy are given.", "The values leave out spin–orbit coupling."], "caution": "The crystal's structure or ground state is in some doubt; see the notes after the results.", "values": {"infrared_active_lines": 7, "strongest_line_cm-1": null, "as_calculated_for_the_unstable_structure": {"strongest_line_cm-1": 555, "its_intensity_km_per_mol": 3700, "total_intensity_km_per_mol": 7751, "highest_polar_longitudinal_frequency_cm-1": 599, "lines": [{"frequency_cm-1": -47, "symmetry": "T1u", "relative_intensity": 2, "raman_active": false, "kinetic_energy": "O 44%, Pd 30%, Bi 26%"}, {"frequency_cm-1": -30, "symmetry": "T2u", "relative_intensity": null, "raman_active": false, "kinetic_energy": "Bi 100%"}, {"frequency_cm-1": 74, "symmetry": "Eu", "relative_intensity": null, "raman_active": false, "kinetic_energy": "Bi 93%"}, {"frequency_cm-1": 100, "symmetry": "T1u", "relative_intensity": 12, "raman_active": false, "kinetic_energy": "Bi 87%"}, {"frequency_cm-1": 172, "symmetry": "T1u", "relative_intensity": 50, "raman_active": false, "kinetic_energy": "O 59%, Bi 24%, Pd 17%"}, {"frequency_cm-1": 189, "symmetry": "T2u", "relative_intensity": null, "raman_active": false, "kinetic_energy": "Pd 70%, O 30%"}, {"frequency_cm-1": 215, "symmetry": "A2u", "relative_intensity": null, "raman_active": false, "kinetic_energy": "Bi 91%"}, {"frequency_cm-1": 222, "symmetry": "Eu", "relative_intensity": null, "raman_active": false, "kinetic_energy": "Pd 67%, O 25%"}, {"frequency_cm-1": 222, "symmetry": "T1u", "relative_intensity": 12, "raman_active": false, "kinetic_energy": "Pd 54%, O 42%"}, {"frequency_cm-1": 223, "symmetry": "T1g", "relative_intensity": null, "raman_active": false, "kinetic_energy": "O 100%"}, {"frequency_cm-1": 260, "symmetry": "A2u", "relative_intensity": null, "raman_active": false, "kinetic_energy": "Pd 83%"}, {"frequency_cm-1": 286, "symmetry": "T2u", "relative_intensity": null, "raman_active": false, "kinetic_energy": "O 76%, Pd 23%"}, {"frequency_cm-1": 288, "symmetry": "T1u", "relative_intensity": 23, "raman_active": false, "kinetic_energy": "O 61%, Pd 36%"}, {"frequency_cm-1": 297, "symmetry": "T2g", "relative_intensity": null, "raman_active": true, "kinetic_energy": "O 100%"}, {"frequency_cm-1": 401, "symmetry": "Eg", "relative_intensity": null, "raman_active": true, "kinetic_energy": "O 100%"}, {"frequency_cm-1": 425, "symmetry": "T2g", "relative_intensity": null, "raman_active": true, "kinetic_energy": "O 100%"}, {"frequency_cm-1": 472, "symmetry": "A1g", "relative_intensity": null, "raman_active": true, "kinetic_energy": "O 100%"}, {"frequency_cm-1": 485, "symmetry": "A2u", "relative_intensity": null, "raman_active": false, "kinetic_energy": "O 90%"}, {"frequency_cm-1": 487, "symmetry": "T1u", "relative_intensity": 11, "raman_active": false, "kinetic_energy": "O 87%"}, {"frequency_cm-1": 508, "symmetry": "Eu", "relative_intensity": null, "raman_active": false, "kinetic_energy": "O 73%, Pd 27%", "motion": "stretches Pd–O"}, {"frequency_cm-1": 513, "symmetry": "T2g", "relative_intensity": null, "raman_active": true, "kinetic_energy": "O 100%"}, {"frequency_cm-1": 555, "symmetry": "T1u", "relative_intensity": 100, "raman_active": false, "kinetic_energy": "O 82%, Pd 18%", "motion": "stretches Pd–O"}, {"frequency_cm-1": 571, "symmetry": "T2u", "relative_intensity": null, "raman_active": false, "kinetic_energy": "O 93%", "motion": "stretches Pd–O"}, {"frequency_cm-1": 576, "symmetry": "T1g", "relative_intensity": null, "raman_active": false, "kinetic_energy": "O 100%", "motion": "stretches Pd–O"}, {"frequency_cm-1": 613, "symmetry": "T2g", "relative_intensity": null, "raman_active": true, "kinetic_energy": "O 100%", "motion": "stretches Pd–O"}]}}, "structure": {"origin_choice": 2, "cell": {"a": 10.387}, "sites": [["Bi", "16c", 0, 0, 0], ["Pd", "16d", 0.5, 0.5, 0.5], ["O", "8a", 0.125, 0.125, 0.125], ["O", "48f", 0.4192, 0.125, 0.125]], "relaxed_in": "r²SCAN", "starting_structure": "a calculated one from the Alexandria database"}, "ground_state": {"method": "r²SCAN", "program": "dft", "energy_above_hull_meV_per_atom": 27, "magnetic_order": "none"}, "notes_on_the_results": {"notes": ["No line or strength counts as a value, since the structure is unstable.", "The Born charges, as means over directions and each element's atoms, are 4.94 for Bi, 2.48 for Pd and −2.12 for O. A line's dipole needn't follow from the mean Born charges, since their principal values run from 0.34 to 3.54 for Pd and from −3.32 to −1.31 for O.", "An imaginary frequency means that in r²SCAN the crystal would distort along that vibration. Moving the atoms along the vibration at 47i cm⁻¹ would lower the space group to I4_1md, R3m or Ima2, or further, depending on how its components are combined.", "The remaining notes are on the crystal's structure and ground state.", "In our tests on compounds of Rh, Ir, Pd, Pt or Au with oxygen or a halogen, so narrow a gap in r²SCAN was typically 45 to 65% narrower than HSE06's, which may itself be too wide."]}, "run_times": {"this_property": ["r²SCAN DFPT Γ-point phonons, permittivity and Born charges with their ground state (22 atoms, 5×5×5 k-mesh, further k-points of its own for the field's response): 2.2 min on 16 vCPUs (Intel Xeon)."]}}